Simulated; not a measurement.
{"formula": "Sc2GeS4", "space_group": "Pnma", "property": "band gap under pressure", "method": {"name": "r²SCAN, from cells of slightly less and more volume with the shape and atoms relaxed, at 0 K", "program": "dft", "known_error": "In our tests of r²SCAN on nine mostly stiff crystals without moments, the gap's dE/d ln V was on average 1.0 eV from the measured one and its dE/dP 7 meV per GPa, though a soft crystal's error per GPa can be many times that."}, "notes": ["The remaining notes are on the crystal's structure and ground state.", "The gap in r²SCAN is typically 20 to 30% too narrow, by our tests."], "caution": "Some of these results are doubtful; see the notes after them.", "structure": {"cell": {"a": 11.869, "b": 3.719, "c": 13.451}, "sites": [["Sc", "4c", 0.0797, 0.25, 0.1195], ["Sc", "4c", 0.0823, 0.25, 0.5863], ["Ge", "4c", 0.3055, 0.25, 0.329], ["S", "4c", 0.0827, 0.25, 0.9255], ["S", "4c", 0.2884, 0.25, 0.6644], ["S", "4c", 0.3784, 0.25, 0.9667], ["S", "4c", 0.4631, 0.25, 0.2204]], "relaxed_in": "r²SCAN", "starting_structure": "a calculated one from the Alexandria database"}, "values": {"gap_slope_with_pressure_meV_per_GPa": -38.6, "gap_slope_with_log_volume_eV": 1.68, "least_direct_gap_slope_with_log_volume_eV": 1.25, "hydrostatic_bulk_modulus_GPa": 43.4}, "ground_state": {"method": "r²SCAN", "program": "dft", "energy_above_hull_meV_per_atom": 78, "band_gap_eV": 1.37, "magnetic_order": "none"}, "notes_on_the_results": {"notes": ["With 2% less and more volume (steps of 0.02 in ln V), and the shape and atoms relaxed, the pressure changes by +0.92 and −0.82 GPa, which is a bulk modulus of 43.4 GPa. Each 1% of volume changes a by 0.50%, b by 0.22% and c by 0.28%.", "The r²SCAN gap changes by −32 meV when squeezed and by +35 meV when stretched, so dE/d ln V is 1.68 eV and dE/dP is −38.6 meV per GPa.", "The least direct gap changes by −25 meV when squeezed and by +24 meV when stretched, so its dE/d ln V is 1.25 eV and its dE/dP is −28.7 meV per GPa.", "Its elastic constants didn't settle whether the structure is mechanically stable, and these results are for it with its symmetry kept."]}, "run_times": {"this_property": ["r²SCAN relaxation in a fixed cell, 6 runs (28 atoms, 84 k-points): from 41 s (4 steps) to 88 s (6 steps) on 16 vCPUs (AMD EPYC), summing to 5.4 min.", "r²SCAN single point with band energies, 3 runs (28 atoms, 20 k-points): from 11 s (bands at 16 k-points) to 15 s (bands at 26 k-points) on 16 vCPUs (AMD EPYC), summing to 38 s.", "Together these used 96 vCPU-minutes."]}}